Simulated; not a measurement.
{"formula": "Eu3Al2P4", "space_group": "C2/c", "property": "magnetic moments under pressure", "method": {"name": "r²SCAN, from cells of slightly less and more volume with the shape and atoms relaxed, at 0 K", "program": "dft", "known_error": "In our tests of r²SCAN on three strongly magnetic metals, the net moment's fall with pressure was within 12% of the measured one in two of them, but three times too small in YFe₂, and in 29 crystals whose d ln m/d ln V was 1 or more, another meta-GGA found no magnetic order in half, and typically differed by a factor of two in the rest."}, "notes": ["The remaining notes are on the crystal's structure and ground state.", "r²SCAN can make the volume of a compound of divalent Eu 5% too small.", "r²SCAN can choose the wrong magnetic order in a metal."], "caution": "The crystal's structure or ground state is in some doubt; see the notes after the results.", "structure": {"cell": {"a": 12.925, "b": 10.024, "c": 6.542, "beta": 90.12}, "sites": [["Eu", "4e", 0, 0.098, 0.25], ["Eu", "8f", 0.1204, 0.3708, 0.5351], ["Al", "8f", 0.2047, 0.1242, 0.9149], ["P", "8f", 0.1156, 0.3249, 0.025], ["P", "8f", 0.1584, 0.0827, 0.5698]], "relaxed_in": "r²SCAN", "starting_structure": "a calculated one from the Materials Project"}, "values": {"log_moment_slope_with_log_volume": 0.0, "hydrostatic_bulk_modulus_GPa": 56.8}, "ground_state": {"method": "r²SCAN", "program": "dft", "energy_above_hull_meV_per_atom": 0, "magnetic_order": "ferromagnetic"}, "notes_on_the_results": {"notes": ["With 2% less and more volume (steps of 0.02 in ln V), and the shape and atoms relaxed, in the same magnetic order, the pressure changes by +1.18 and −1.09 GPa, which is a bulk modulus of 56.8 GPa. Each 1% of volume changes a by 0.28%, b by 0.27% and c by 0.45%, and the angles too.", "The integral of the spin density's size, which is 2.39 μB per atom, changes by −0.01% when squeezed and by +0.01% when stretched, so d ln m/d ln V is 0.00. The net moment doesn't change.", "The remaining notes are on the crystal's structure and ground state.", "r²SCAN puts europium's filled 4f states too high, which often closes a gap, and then makes its magnetic order unreliable. In that functional the crystal's electrons nearly fill whole bands, so the real one may well be a semiconductor."]}, "run_times": {"this_property": ["r²SCAN relaxation in a fixed cell, 7 runs (18 atoms, 200 k-points, spin-polarised): from 75 s (3 steps) to 2.1 min (4 steps) on 16 vCPUs (AMD EPYC), summing to 11 min."]}}